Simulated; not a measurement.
{"formula": "C18H12CrN3O2", "space_group": "P-1", "property": "electric field gradients and quadrupole couplings", "method": {"name": "r²SCAN+rVV10", "program": "dft", "known_error": "In our tests on 74 crystals, none a known magnet or with a U, 83 quadrupole couplings lay typically 10% from the measured ones, but small ones can be far off, and in four salts with nearly degenerate d orbitals Fe's Mössbauer splittings were mostly 1.6 to 3 times too large."}, "notes": ["The gradients are for atoms at rest. Vzz is the tensor's principal value of largest size. A coupling is the size of eQVzz/h, for the isotope's tabulated quadrupole moment Q (Stone, IAEA, INDC(NDS)-0833, 2021). A site's number counts its element's sites in the structure's order.", "The gradients are those of the magnetic state, whose order, uneven filling of the orbitals or slight distortion can give a site a gradient or an asymmetry that the structure's symmetry forbids. Where it makes a site's atoms differ, the largest is given. An NQR line leaves out the hyperfine field of that order, which would split it.", "Our tests had no ²H, and no ¹⁴N in a molecule. Where water or a CH₃, NH₃ or NH₄ group turns, a measured coupling is an average, and can be far smaller.", "The remaining notes are on the crystal's structure and ground state.", "Without a U, the gap in r²SCAN+rVV10 of a compound with moments on an open d shell can be several times too narrow.", "r²SCAN+rVV10 can choose the wrong magnetic order, or give one to a crystal that really has none."], "caution": "Some of these results are doubtful; see the notes after them.", "structure": {"cell": {"a": 7.109, "b": 8.138, "c": 12.974, "alpha": 80.45, "beta": 76.49, "gamma": 74.74}, "sites": [["N", "2i", 0.0117, 0.3601, 0.1797], ["N", "2i", 0.2212, 0.9927, 0.6266], ["N", "2i", 0.3669, 0.7166, 0.7738], ["H", "2i", 0.0768, 0.4387, 0.7311], ["H", "2i", 0.1245, 0.7421, 0.1374], ["H", "2i", 0.2122, 0.6176, 0.4119], ["H", "2i", 0.2203, 0.917, 0.9848], ["H", "2i", 0.2268, 0.1658, 0.7228], ["H", "2i", 0.2792, 0.8203, 0.2509], ["H", "2i", 0.2923, 0.3911, 0.5702], ["H", "2i", 0.3214, 0.1081, 0.2631], ["H", "2i", 0.3341, 0.6221, 0.9705], ["H", "2i", 0.3283, 0.325, 0.384], ["H", "2i", 0.4316, 0.0683, 0.8469], ["H", "2i", 0.4501, 0.3653, 0.8591], ["Cr", "2i", 0.1692, 0.7926, 0.7365], ["C", "2i", 0.0155, 0.5153, 0.1958], ["C", "2i", 0.1143, 0.122, 0.084], ["C", "2i", 0.1273, 0.2907, 0.0911], ["C", "2i", 0.1324, 0.6132, 0.1222], ["C", "2i", 0.214, 0.7893, 0.5199], ["C", "2i", 0.2269, 0.0445, 0.9949], ["C", "2i", 0.2308, 0.7427, 0.4195], ["C", "2i", 0.2372, 0.9554, 0.5262], ["C", "2i", 0.2406, 0.1442, 0.6409], ["C", "2i", 0.2465, 0.5472, 0.0303], ["C", "2i", 0.249, 0.3803, 0.0122], ["C", "2i", 0.2692, 0.8589, 0.3284], ["C", "2i", 0.2754, 0.0725, 0.4349], ["C", "2i", 0.2773, 0.2687, 0.5548], ["C", "2i", 0.2908, 0.0205, 0.3341], ["C", "2i", 0.2953, 0.2329, 0.4524], ["C", "2i", 0.3467, 0.1335, 0.9155], ["C", "2i", 0.3594, 0.2975, 0.9218], ["O", "2i", 0.0042, 0.9479, 0.8362], ["O", "2i", 0.177, 0.6918, 0.6107]], "relaxed_in": "r²SCAN+rVV10", "starting_structure": "a measured one from the Crystallography Open Database"}, "values": {"sites": {"N1": {"Vzz_1e21_V_per_m2": -5.0, "asymmetry": 0.07, "Vzz_axis": "at 57° to its shortest bond (to C)", "isotope": "14N", "quadrupole_coupling_size_MHz": 2.47, "highest_NQR_line_MHz": 1.9}, "N2": {"Vzz_1e21_V_per_m2": -4.94, "asymmetry": 0.08, "Vzz_axis": "at 57° to its shortest bond (to C)", "isotope": "14N", "quadrupole_coupling_size_MHz": 2.44, "highest_NQR_line_MHz": 1.88}, "N3": {"Vzz_1e21_V_per_m2": -3.95, "asymmetry": 0.79, "Vzz_axis": "towards a neighbouring Cr", "isotope": "14N", "quadrupole_coupling_size_MHz": 1.95, "highest_NQR_line_MHz": 1.85}, "H1": {"Vzz_1e21_V_per_m2": 2.87, "asymmetry": 0.07, "isotope": "2H", "quadrupole_coupling_size_MHz": 0.198, "highest_NQR_line_MHz": 0.152}, "H2": {"Vzz_1e21_V_per_m2": 2.79, "asymmetry": 0.07, "isotope": "2H", "quadrupole_coupling_size_MHz": 0.193, "highest_NQR_line_MHz": 0.148}, "H3": {"Vzz_1e21_V_per_m2": 2.94, "asymmetry": 0.07, "isotope": "2H", "quadrupole_coupling_size_MHz": 0.203, "highest_NQR_line_MHz": 0.156}, "H4": {"Vzz_1e21_V_per_m2": 2.95, "asymmetry": 0.07, "isotope": "2H", "quadrupole_coupling_size_MHz": 0.204, "highest_NQR_line_MHz": 0.157}, "H5": {"Vzz_1e21_V_per_m2": 2.79, "asymmetry": 0.08, "isotope": "2H", "quadrupole_coupling_size_MHz": 0.193, "highest_NQR_line_MHz": 0.149}, "H6": {"Vzz_1e21_V_per_m2": 2.9, "asymmetry": 0.06, "isotope": "2H", "quadrupole_coupling_size_MHz": 0.2, "highest_NQR_line_MHz": 0.153}, "H7": {"Vzz_1e21_V_per_m2": 2.76, "asymmetry": 0.08, "isotope": "2H", "quadrupole_coupling_size_MHz": 0.191, "highest_NQR_line_MHz": 0.147}, "H8": {"Vzz_1e21_V_per_m2": 2.88, "asymmetry": 0.08, "isotope": "2H", "quadrupole_coupling_size_MHz": 0.199, "highest_NQR_line_MHz": 0.153}, "H9": {"Vzz_1e21_V_per_m2": 2.75, "asymmetry": 0.05, "isotope": "2H", "quadrupole_coupling_size_MHz": 0.19, "highest_NQR_line_MHz": 0.145}, "H10": {"Vzz_1e21_V_per_m2": 2.8, "asymmetry": 0.05, "isotope": "2H", "quadrupole_coupling_size_MHz": 0.194, "highest_NQR_line_MHz": 0.148}, "H11": {"Vzz_1e21_V_per_m2": 2.87, "asymmetry": 0.05, "isotope": "2H", "quadrupole_coupling_size_MHz": 0.198, "highest_NQR_line_MHz": 0.151}, "H12": {"Vzz_1e21_V_per_m2": 2.87, "asymmetry": 0.08, "isotope": "2H", "quadrupole_coupling_size_MHz": 0.199, "highest_NQR_line_MHz": 0.153}, "Cr": {"Vzz_1e21_V_per_m2": 3.97, "asymmetry": 0.69, "isotope": "53Cr", "quadrupole_coupling_size_MHz": 14.4, "highest_NQR_line_MHz": 7.76}, "C1": {"Vzz_1e21_V_per_m2": 3.04, "asymmetry": 0.78}, "C2": {"Vzz_1e21_V_per_m2": -3.05, "asymmetry": 0.34}, "C3": {"Vzz_1e21_V_per_m2": -2.37, "asymmetry": 0.42}, "C4": {"Vzz_1e21_V_per_m2": 2.76, "asymmetry": 0.2}, "C5": {"Vzz_1e21_V_per_m2": -3.08, "asymmetry": 0.44}, "C6": {"Vzz_1e21_V_per_m2": 2.1, "asymmetry": 0.03}, "C7": {"Vzz_1e21_V_per_m2": 1.75, "asymmetry": 0.17}, "C8": {"Vzz_1e21_V_per_m2": -2.32, "asymmetry": 0.4}, "C9": {"Vzz_1e21_V_per_m2": 2.92, "asymmetry": 0.81}, "C10": {"Vzz_1e21_V_per_m2": 4.0, "asymmetry": 0.12}, "C11": {"Vzz_1e21_V_per_m2": 2.74, "asymmetry": 0.21}, "C12": {"Vzz_1e21_V_per_m2": 3.21, "asymmetry": 0.14}, "C13": {"Vzz_1e21_V_per_m2": 2.81, "asymmetry": 0.2}, "C14": {"Vzz_1e21_V_per_m2": 2.83, "asymmetry": 0.22}, "C15": {"Vzz_1e21_V_per_m2": 1.86, "asymmetry": 0.4}, "C16": {"Vzz_1e21_V_per_m2": 3.88, "asymmetry": 0.13}, "C17": {"Vzz_1e21_V_per_m2": 3.16, "asymmetry": 0.14}, "C18": {"Vzz_1e21_V_per_m2": 1.97, "asymmetry": 0.42}, "O1": {"Vzz_1e21_V_per_m2": 13.2, "asymmetry": 0.24, "isotope": "17O", "quadrupole_coupling_size_MHz": 8.16, "highest_NQR_line_MHz": 2.42}, "O2": {"Vzz_1e21_V_per_m2": 12.9, "asymmetry": 0.14, "isotope": "17O", "quadrupole_coupling_size_MHz": 7.99, "highest_NQR_line_MHz": 2.39}}}, "ground_state": {"method": "r²SCAN+rVV10", "program": "dft", "energy_above_hull_meV_per_atom": 242, "magnetic_order": "ferromagnetic", "kind_of_order_is_decided_in_this_method": false}, "notes_on_the_results": {"notes": ["By Löwdin's projections, N1's p orbital along the axis of Vzz holds 1.48 electrons, and the two across it 1.22 each on average; N2's p orbital along the axis of Vzz holds 1.48 electrons, and the two across it 1.22 each on average; N3's p orbital along the axis of Vzz holds 1.25 electrons, and the two across it 1.17 each on average. These counts move charge from anions to cations, so they compare only between sites with like neighbours, and to about 0.03 electron. In our tests such counts followed large changes of a gradient, but not always those of about 10%.", "Where the asymmetry is near 1, Vzz's sign and axis say little.", "The remaining notes are on the crystal's structure and ground state.", "The magnetic order is undecided, since the lowest states are too close to rank with confidence. The spins lie 7.1 Å or more apart and hardly couple, so they would be paramagnetic at all but the lowest temperatures."]}, "run_times": {"this_property": ["r²SCAN+rVV10 single point with electric field gradients (72 atoms, 72 k-points, spin-polarised): 78 s on 16 vCPUs (AMD EPYC).", "r²SCAN+rVV10 single point (72 atoms, 72 k-points, spin-polarised): 3.6 min on 16 vCPUs (Intel Xeon).", "Together these used 79 vCPU-minutes."]}}